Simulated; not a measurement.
{"formula": "FeTi2O2(PO4)2", "space_group": "P2_1/c", "property": "electric field gradients and quadrupole couplings", "method": {"name": "r²SCAN+U (U = 2.5 eV on Fe and 1.4 eV on Ti)", "program": "dft", "known_error": "In our tests on 74 crystals, none a known magnet or with a U, 83 quadrupole couplings lay typically 10% from the measured ones, but small ones can be far off, and in four salts with nearly degenerate d orbitals Fe's Mössbauer splittings were mostly 1.6 to 3 times too large."}, "notes": ["The gradients are for atoms at rest. Vzz is the tensor's principal value of largest size. A coupling is the size of eQVzz/h, for the isotope's tabulated quadrupole moment Q (Stone, IAEA, INDC(NDS)-0833, 2021). A site's number counts its element's sites in the structure's order.", "The gradients are those of the magnetic state, whose order, uneven filling of the orbitals or slight distortion can give a site a gradient or an asymmetry that the structure's symmetry forbids. Where it makes a site's atoms differ, the largest is given. An NQR line leaves out the hyperfine field of that order, which would split it.", "The remaining notes are on the crystal's structure and ground state.", "In our tests on oxides, the gap in r²SCAN with a U missed measured ones by 0.5 eV on average, and was about as often too wide as too narrow.", "r²SCAN+U can choose the wrong magnetic order, or give one to a crystal that really has none."], "caution": "The crystal's structure or ground state is in some doubt; see the notes after the results.", "values": {"sites": {"Fe": {"Vzz_1e21_V_per_m2": 20.7, "asymmetry": 0.59}, "Ti": {"Vzz_1e21_V_per_m2": -5.31, "asymmetry": 0.5, "Vzz_axis": "towards a neighbouring O", "isotope": "49Ti", "quadrupole_coupling_size_MHz": 31.7, "highest_NQR_line_MHz": 6.61}, "P": {"Vzz_1e21_V_per_m2": 0.65, "asymmetry": 0.21}, "O1": {"Vzz_1e21_V_per_m2": 9.69, "asymmetry": 0.51, "isotope": "17O", "quadrupole_coupling_size_MHz": 6.0, "highest_NQR_line_MHz": 1.72}, "O2": {"Vzz_1e21_V_per_m2": 9.41, "asymmetry": 0.4, "isotope": "17O", "quadrupole_coupling_size_MHz": 5.83, "highest_NQR_line_MHz": 1.7}, "O3": {"Vzz_1e21_V_per_m2": -1.94, "asymmetry": 0.32, "isotope": "17O", "quadrupole_coupling_size_MHz": 1.2, "highest_NQR_line_MHz": 0.354}, "O4": {"Vzz_1e21_V_per_m2": 9.4, "asymmetry": 0.03, "isotope": "17O", "quadrupole_coupling_size_MHz": 5.82, "highest_NQR_line_MHz": 1.74}, "O5": {"Vzz_1e21_V_per_m2": 9.79, "asymmetry": 0.16, "isotope": "17O", "quadrupole_coupling_size_MHz": 6.06, "highest_NQR_line_MHz": 1.81}}}, "structure": {"cell": {"a": 7.379, "b": 7.393, "c": 7.354, "beta": 119.22}, "sites": [["Fe", "2a", 0, 0, 0], ["Ti", "4e", 0.2668, 0.2239, 0.7911], ["P", "4e", 0.2475, 0.623, 0.9981], ["O", "4e", 0.0583, 0.7495, 0.9068], ["O", "4e", 0.2277, 0.0036, 0.3226], ["O", "4e", 0.2348, 0.1629, 1.0031], ["O", "4e", 0.2562, 0.5106, 0.1769], ["O", "4e", 0.441, 0.7409, 0.0778]], "relaxed_in": "r²SCAN+U (U = 2.5 eV on Fe and 1.4 eV on Ti)", "starting_structure": "a calculated one from the Materials Project"}, "ground_state": {"method": "r²SCAN+U", "program": "dft", "energy_above_hull_meV_per_atom": 0, "magnetic_order": "ferromagnetic", "kind_of_order_is_decided_in_this_method": false}, "notes_on_the_results": {"notes": ["The remaining notes are on the crystal's structure and ground state.", "The magnetic order is undecided, since the lowest states are too close to rank with confidence.", "The electrons with a U may settle in several states, and this is the lowest that a search found in this cell."]}, "run_times": {"this_property": ["r²SCAN+U single point with electric field gradients (30 atoms, 160 k-points, spin-polarised): 70 s on 16 vCPUs (AMD EPYC)."]}}